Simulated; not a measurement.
{"formula": "Mn2Pd4GaSn", "space_group": "R-3m", "property": "electric field gradients and quadrupole couplings", "method": {"name": "r²SCAN", "program": "our DFT code", "known_error": "In our tests on 74 crystals, none a known magnet or with a U, 83 quadrupole couplings lay typically 10% from the measured ones, but small ones can be far off, and in four salts with nearly degenerate d orbitals Fe's Mössbauer splittings were mostly 1.6 to 3 times too large."}, "notes": ["The gradients are for atoms at rest. Vzz is the tensor's principal value of largest size. A coupling is the size of eQVzz/h, for the isotope's tabulated quadrupole moment Q (Stone, IAEA, INDC(NDS)-0833, 2021). A site's number counts its element's sites in the structure's order.", "Spin–orbit coupling is left out, which can move the gradients at and beside Sn. In our tests it moved some heavy elements' by next to nothing, and Bi's in Bi₂Se₃ by over half.", "The gradients are those of the magnetic state, whose order, uneven filling of the orbitals or slight distortion can give a site a gradient or an asymmetry that the structure's symmetry forbids. Where it makes a site's atoms differ, the largest is given. An NQR line leaves out the hyperfine field of that order, which would split it.", "The remaining notes are on the crystal's structure and ground state.", "r²SCAN can give a metal moments that are too large, or that the real one lacks, and can choose the wrong order."], "caution": "Some of these results are doubtful; see the notes after them.", "structure": {"cell": {"a": 4.435, "c": 21.824}, "sites": [["Mn", "6c", 0, 0, 0.2503], ["Pd", "6c", 0, 0, 0.1191], ["Pd", "6c", 0, 0, 0.3714], ["Ga", "3a", 0, 0, 0], ["Sn", "3b", 0, 0, 0.5]], "relaxed_in": "r²SCAN", "starting_structure": "a calculated one, made by putting other elements into a structure from the Materials Project or the Crystallography Open Database and relaxing it with the learned potential PET-OMat"}, "values": {"sites": {"Mn": {"Vzz_1e21_V_per_m2": 0.53, "asymmetry": 0.0, "isotope": "55Mn", "quadrupole_coupling_size_MHz": 4.25, "highest_NQR_line_MHz": 1.27}, "Pd1": {"Vzz_1e21_V_per_m2": 0.55, "asymmetry": 0.0, "isotope": "105Pd", "quadrupole_coupling_size_MHz": 8.82, "highest_NQR_line_MHz": 2.65}, "Pd2": {"Vzz_1e21_V_per_m2": -0.2, "asymmetry": 0.0, "isotope": "105Pd", "quadrupole_coupling_size_MHz": 3.23, "highest_NQR_line_MHz": 0.97}, "Ga": {"Vzz_1e21_V_per_m2": -0.82, "asymmetry": 0.0, "Vzz_axis": "along c (towards a neighbouring Pd)", "isotope": "69Ga", "quadrupole_coupling_size_MHz": 3.37, "highest_NQR_line_MHz": 1.69}, "Sn": {"Vzz_1e21_V_per_m2": -0.94, "asymmetry": 0.0}}}, "ground_state": {"method": "r²SCAN", "program": "our DFT code", "energy_above_hull_meV_per_atom": 9, "magnetic_order": "ferromagnetic"}, "notes_on_the_results": {"notes": ["By Löwdin's projections, Ga's p orbital along the axis of Vzz holds 0.86 electrons, and the two across it 0.87 each on average. These counts move charge from anions to cations, so they compare only between sites with like neighbours, and to about 0.03 electron. In our tests an imbalance of under 0.2 electron followed the gradient poorly.", "The gradient at Pd1 and Pd2 is what is left of large parts that cancel. In our repeats of gradients over 0.3 × 10²¹ V/m² that passed our other checks, our DFT code's and VASP's sizes differed by over a quarter at 3 of 36 sites of Pd and 12 of 55 of Pt.", "At Mn, Pd1, Pd2 and Sn, a coarser mesh of k-points may change the gradient by up to a quarter, or by 0.04 × 10²¹ V/m² where it is small."]}, "run_times": {"this_property": ["Our DFT code, r²SCAN single point with electric field gradients, 2 runs (8 atoms, spin-polarised): 33 s (1,372 k-points) and 2.5 min (4,000 k-points) on 16 vCPUs (AMD EPYC).", "Our DFT code, r²SCAN single point (8 atoms, 864 k-points, spin-polarised): 27 s on 16 vCPUs (AMD EPYC).", "Together these used 57 vCPU-minutes."]}}